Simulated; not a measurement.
{"formula": "PbPdF4", "space_group": "I4/mcm", "property": "refractive index and optical absorption", "method": {"name": "r²SCAN by independent particles, moved to HSE06's gap, without excitons, local fields, phonons or spin–orbit coupling", "program": "dft", "known_error": "In our tests on 54 crystals with direct gaps over 1.2 eV, it missed the refractive index measured below the gap by 3% on average, while Abbe numbers were about a quarter too high, and absorption near the edge was often only half the measured."}, "notes": ["If this gap lies between the filled and the empty d levels of Pd, excitations within that shell can absorb light far below it.", "The onsets share the error of HSE06's gap. We have no test on such crystals, and in our tests on nine compounds of Pd, Pt or Ir without moments, none an oxide, fluoride or chloride, HSE06 missed the measured gap by 0.3 eV on average, either way.", "In our tests on five halides of Tl or Pb, HSE06's gap with the coupling was 0.4 to 1.0 eV narrower than the measured one.", "The remaining notes are on the crystal's structure and ground state.", "Without spin–orbit coupling, the gap in r²SCAN of a compound of Pb, Bi or Po can be far wider than the real one, as it is in PbTe and Bi₂Te₃.", "With spin–orbit coupling a gap in r²SCAN is usually too narrow, so it needn't be nearer the real one than the gap without."], "caution": "Some of these results are doubtful; see the notes after them.", "values": {"refractive_index_at_long_wavelengths": 1.78, "electronic_permittivity": 3.19, "refractive_index_at_589_nm": 1.82, "refractive_index_at_589_nm_by_polarisation": {"across c": 1.8, "along c": 1.86}, "birefringence_at_long_wavelengths": 0.044, "birefringence_at_589_nm": 0.05, "abbe_number": 28, "onset_of_direct_absorption_at_1_per_μm_eV": 3.6, "onset_above_band_gap_eV": 0.56, "onset_of_direct_absorption_at_10_per_μm_eV": 4.11, "direct_absorption_at_589_nm_per_μm": 0, "efficiency_of_an_ideal_solar_cell_0.5_μm_thick_by_direct_absorption_percent": 0.9}, "structure": {"cell": {"a": 5.897, "c": 10.783}, "sites": [["Pb", "4a", 0, 0, 0.25], ["Pd", "4d", 0, 0.5, 0], ["F", "16l", 0.1686, 0.6686, 0.1301]], "relaxed_in": "r²SCAN", "starting_structure": "a calculated one from the Materials Project"}, "ground_state": {"method": "r²SCAN", "program": "dft", "energy_above_hull_meV_per_atom": 0, "magnetic_order": "none"}, "notes_on_the_results": {"notes": ["Every transition is moved up by 1.84 eV, which makes the least direct gap 3.38 eV, as in HSE06. The band gap in HSE06 is 3.05 eV, and without phonons nothing is absorbed between the two.", "The transition across r²SCAN's least direct gap, at Γ, is forbidden or nearly so: its Kane energy 2|p|²/m is under 0.01 eV. No transition at that point up to 3.0 eV higher has a mean Kane energy of 1 eV.", "Some polarisation reaches 1 per μm at 3.48 eV, and at 3.75 eV all of them do, a spread of 0.27 eV. By axis, it is first reached at 3.75 eV across c and 3.48 eV along c.", "Up to 10 eV, the mean ε₂, smoothed, has 5 peaks, of which the lowest in energy and the most prominent are 1.0 at 4.2 eV, 1.6 at 6.0 eV, 4.9 at 8.3 eV and 3.3 at 9.5 eV.", "Sunlight (AM1.5G) offers 1.6 mA/cm² above the band gap of 3.05 eV, of which a film 500 nm thick on a mirror, with no reflection at its front, absorbs 0.4 by direct transitions. With only the radiative loss of a perfect absorber with that gap, a film's efficiency would be 0.9%. With so indirect a gap a real film also absorbs with a phonon's help, as silicon does, and could be far more efficient. That is as uncertain as the absorption near the edge.", "The shift exceeds the gap that it corrects, so the strength of the absorption near the edge is uncertain. If p, d or f levels of Pb form a band edge, spin–orbit coupling mixes them, which can brighten a weak or forbidden transition, though not one that parity forbids, and can shrink the spread between polarisations.", "Spin–orbit coupling, which is left out, narrows the least direct gap by 0.19 eV, and may move the onsets by as much."]}, "run_times": {"this_property": ["HSE06 single point with band energies (12 atoms, 75 k-points, bands at 4 k-points): 20 s on 16 vCPUs (AMD EPYC).", "r²SCAN single point with independent-particle optics, 2 runs (12 atoms, 5×5×5 k-mesh): 15 s (1 k-point for the optics, 29 empty bands) and 88 s (50 empty bands) on 4 vCPUs (AMD EPYC).", "Together these used 12 vCPU-minutes."]}}